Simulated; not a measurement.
{"formula": "Mo2SeS3", "space_group": "P3m1", "property": "point defect", "of": {"defect": "S on Mo's site", "site": ["Mo", "1a", 0, 0, 0]}, "method": {"name": "HSE06 supercell at one k-point, with the atoms held where r²SCAN+rVV10 left them after a search in PBEsol, and corrected for its size", "program": "VASP 6.6.1, with our DFT code for the band gap and the permittivities, and pydefect 0.10.1 for the correction", "known_error": "This sort of defect wasn't checked systematically, but donors' levels deeper than 0.1 eV were 0.3 eV from measured ones on average, and anion vacancies' 0.5 eV."}, "notes": ["Charges from +2 to −2 were calculated, in a supercell of 54 atoms whose images lie 9.6 Å apart. There, at one mean-value k-point, away from Γ, VASP relaxed 16 defect structures with PBEsol, and then, with r²SCAN+rVV10, the best at each charge that the defect held. A relaxation stops, often at its first step in the second functional, once it is predicted to gain under 4 meV more in the first or 8 meV in the second, and that gain is counted. One that runs out of steps may have up to 50 meV left. The size correction (after Kumagai and Oba) uses a static permittivity of 6.1 to 15.4 by axis. Of two sites it is on the one that is lowest at a charge of +2, by 0.87 eV in PBEsol. Its other charges were started only there, and on another site its levels may differ.", "Only the nearest neighbours are listed, so longer bonds may be left out."], "caution": "Some of these results are doubtful; see the notes after them.", "structure": {"cell": {"a": 3.205, "c": 12.595}, "sites": [["Mo", "1a", 0, 0, 0], ["Mo", "1b", "1/3", "2/3", 0.4899], ["Se", "1a", 0, 0, 0.6252], ["S", "1a", 0, 0, 0.3682], ["S", "1b", "1/3", "2/3", 0.1228], ["S", "1b", "1/3", "2/3", 0.8773]], "relaxed_in": "r²SCAN+rVV10", "starting_structure": "a calculated one from the Materials Project"}, "values": {"host_band_gap_eV": 1.17, "stable_charges": [0, -1], "further_charges_may_be_stable": true, "transition_levels": [{"charges": "0/-1", "above_valence_band_eV": 0.73, "below_conduction_band_eV": 0.44}]}, "ground_state": {"method": "r²SCAN+rVV10", "program": "our DFT code", "energy_above_hull_meV_per_atom": 7, "magnetic_order": "none"}, "notes_on_the_results": {"notes": ["VASP then ran HSE06 on three of the defect's structures and on the perfect cell, with the atoms held. Those are the states that were stable in r²SCAN or might become so, and the hybrid hasn't tested any other charge. The valence-band top is the perfect cell's highest level, moved by r²SCAN's step from its k-point to the true top, and the gap of 1.2 eV is HSE06's by our DFT code.", "As the Fermi level rises through the gap, the defect's charge goes from 0 to −1. (0/−1) lies 0.73 eV above the valence-band top and 0.44 eV below the conduction-band bottom. No positive state was found to be stable in the gap.", "Counting from the valence-band top, the study from r²SCAN+rVV10's energies, in the same gap, has (0/−1) at 0.71 eV.", "At a charge of 0, it has 4 S at 2.30 Å and 2 Mo at 2.61 Å, where Mo had 6 S at 2.41 Å, and lies 0.8 Å off the site. At a charge of −1, with one unpaired electron and 69% of the atoms' spin on two Mo, it has 4 S at 2.29 to 2.32 Å and 2 Mo at 2.61 Å, where Mo had 6 S at 2.41 Å, and lies 0.8 Å off the site.", "The study in r²SCAN has this doubt. By a count of its electrons it could be a donor, but no run at a positive charge gave a state that is counted. r²SCAN's valence band lies above HSE06's, and may cover a donor level. So any level near that band may be wrong, and a positive charge may be stable.", "The remaining notes are on the crystal's structure and ground state.", "An estimate puts this formula's other structure higher. It rests on a stored DFT result in our DFT code's r²SCAN, shifted by a fit to the scale of our DFT code's r²SCAN+rVV10. Only the shift depends on a structure that a learned potential relaxed.", "At its size, the gap in r²SCAN+rVV10 is typically 20 to 40% too narrow, by our tests, and can be under half the real one."]}, "run_times": {"this_property": ["Our DFT code, r²SCAN single point, 2 runs (6 atoms): 5 s (98 k-points) and 9 s (432 k-points) on 4 vCPUs (Intel Xeon).", "Our DFT code, r²SCAN single point with band energies, 3 runs (6 atoms, 225 k-points): from 6 s (bands at 4 k-points) to 17 s (bands at 179 k-points) on 4 vCPUs, summing to 31 s.", "Our DFT code, HSE06 single point with band energies (6 atoms, 225 k-points, bands at 2 k-points): 55 s on 16 vCPUs (AMD EPYC).", "Our DFT code, HSE06 single point (6 atoms, 225 k-points): 40 s on 16 vCPUs (AMD EPYC).", "Our DFT code, r²SCAN DFPT Γ-point phonons, permittivity and Born charges with their ground state (6 atoms, 225 k-points, 225-point k-mesh for the density and further k-points of its own for the field's response): 19 s on 16 vCPUs (AMD EPYC).", "pydefect, finite-size charge corrections, 15 runs: 2 to 3 s each on 4 vCPUs (AMD EPYC), summing to 36 s.", "Its runs, timed or not, include those on the perfect crystal, and the semilocal search for the defect's structures."]}}